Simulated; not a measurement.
{"series": "β-Hydride elimination from OMe in Hf(OMe)Z3, in the gas", "what_changes": "the ligand Z, which stays", "about": "These values are gathered from the members' own records, and the series may have further members that aren't given here. A pair of members is compared in the methods that have both. The methods disagree on it if two put it in opposite orders, each by more than any stated margin, and it's otherwise too close to tell if one is within that margin. Signs are counted likewise. A percentage is null where the mean size is within the margin. Agreement between methods doesn't show that they're right.", "quantities": [{"quantity": "the reaction's enthalpy at 298 K, in kJ/mol", "methods_and_checks": ["Single points, in Gaussian bases, on PBE0-D3(BJ) structures, with shared vibrational and spin–orbit terms. CCSD(T) is in a triple-zeta basis, with MP2's correction to quadruple zeta. A member may never have been made. The check that follows covers only the members that are marked as within it. On 16 measured enthalpies of reductive elimination (of H2, CH4, SiH4 or a halogen, mostly from groups 13 and 14), ωB97M-V is off by a mean of 11 kJ/mol (3.7%), and passes the marks that were set beforehand."], "members": [{"member": "HfCl3(OMe) (Z = Cl)", "ωB97M-V": 285.1, "PBE0-D3(BJ)": 295.4, "r²SCAN-D4": 298.0, "ωB97M(2)": 290.5, "CCSD(T)": 295.4}, {"member": "Hf(NMe2)3(OMe) (Z = NMe2, dimethylamido)", "ωB97M-V": 248.0, "PBE0-D3(BJ)": 257.1, "r²SCAN-D4": 258.0, "ωB97M(2)": 248.9, "CCSD(T)": 254.5}, {"member": "Hf(OMe)4 (Z = OMe, methoxo)", "ωB97M-V": 242.4, "PBE0-D3(BJ)": 252.3, "r²SCAN-D4": 253.3, "ωB97M(2)": 243.6, "CCSD(T)": 250.5}], "agreement": {"margin": 4.0, "all methods": {"on_each_member's_sign": {"agree": 3, "disagree": 0}, "on_each_pair's_order": {"agree": 2, "disagree": 0, "too_close_to_tell": 1}}, "PBE0-D3(BJ) against ωB97M-V": {"on_each_member's_sign": {"agree": 3, "disagree": 0}, "on_each_pair's_order": {"agree": 3, "disagree": 0}, "mean_difference": 9.77, "mean_absolute_difference_as_percent_of_the_mean_size": 3.8, "mean_absolute_difference_in_changes_between_members_as_percent_of_their_mean_size": 2.8}, "r²SCAN-D4 against ωB97M-V": {"on_each_member's_sign": {"agree": 3, "disagree": 0}, "on_each_pair's_order": {"agree": 3, "disagree": 0}, "mean_difference": 11.3, "mean_absolute_difference_as_percent_of_the_mean_size": 4.4, "mean_absolute_difference_in_changes_between_members_as_percent_of_their_mean_size": 6.8}, "ωB97M(2) against ωB97M-V": {"on_each_member's_sign": {"agree": 3, "disagree": 0}, "on_each_pair's_order": {"agree": 3, "disagree": 0}, "mean_difference": 2.5, "mean_absolute_difference_as_percent_of_the_mean_size": 1.0, "mean_absolute_difference_in_changes_between_members_as_percent_of_their_mean_size": 10.5}, "CCSD(T) against ωB97M-V": {"on_each_member's_sign": {"agree": 3, "disagree": 0}, "on_each_pair's_order": {"agree": 2, "disagree": 0, "too_close_to_tell": 1}, "mean_difference": 8.3, "mean_absolute_difference_as_percent_of_the_mean_size": 3.2, "mean_absolute_difference_in_changes_between_members_as_percent_of_their_mean_size": 8.9}}}, {"quantity": "the saddle point's enthalpy over the separate reactants at 298 K, in kJ/mol", "methods_and_checks": ["Single points, in Gaussian bases, on PBE0-D3(BJ) structures, with shared vibrational and spin–orbit terms. CCSD(T) is in a triple-zeta basis, with MP2's correction to quadruple zeta. A member may never have been made. The check that follows covers only the members that are marked as within it. A check on 9 measured activation energies (of β-hydride elimination from alkyls of B, Al and Ga, and of the decay of SiH4, Si2H6 and GeH4) missed its marks, as only 5 gave a saddle in PBE0. With ωB97M-V added for such saddles, 9 of the same cases give one, and ωB97M-V is off by a mean of 10 kJ/mol (6.3%), and most on Si2H6, whose saddle lies under its products. Its changes between like molecules are 83% off, and too few are clear for a verdict."], "members": [{"member": "HfCl3(OMe) (Z = Cl)", "note": "In enthalpy the saddle lies below the separate products, so parting those takes more than this barrier.", "ωB97M-V": 247.6, "PBE0-D3(BJ)": 259.0, "r²SCAN-D4": 256.4, "ωB97M(2)": 251.5, "CCSD(T)": 258.1}, {"member": "Hf(NMe2)3(OMe) (Z = NMe2, dimethylamido)", "note": "In enthalpy the saddle lies below the separate products, so parting those takes more than this barrier.", "ωB97M-V": 233.5, "PBE0-D3(BJ)": 246.7, "r²SCAN-D4": 243.6, "ωB97M(2)": 235.4, "CCSD(T)": 241.2}, {"member": "Hf(OMe)4 (Z = OMe, methoxo)", "note": "In enthalpy the saddle lies below the separate products, so parting those takes more than this barrier.", "ωB97M-V": 225.1, "PBE0-D3(BJ)": 237.1, "r²SCAN-D4": 231.5, "ωB97M(2)": 227.1, "CCSD(T)": 234.9}], "agreement": {"margin": 4.0, "all methods": {"on_each_member's_sign": {"agree": 3, "disagree": 0}, "on_each_pair's_order": {"agree": 3, "disagree": 0}}, "PBE0-D3(BJ) against ωB97M-V": {"on_each_member's_sign": {"agree": 3, "disagree": 0}, "on_each_pair's_order": {"agree": 3, "disagree": 0}, "mean_difference": 12.2, "mean_absolute_difference_as_percent_of_the_mean_size": 5.2, "mean_absolute_difference_in_changes_between_members_as_percent_of_their_mean_size": 8.0}, "r²SCAN-D4 against ωB97M-V": {"on_each_member's_sign": {"agree": 3, "disagree": 0}, "on_each_pair's_order": {"agree": 3, "disagree": 0}, "mean_difference": 8.43, "mean_absolute_difference_as_percent_of_the_mean_size": 3.6, "mean_absolute_difference_in_changes_between_members_as_percent_of_their_mean_size": 16.4}, "ωB97M(2) against ωB97M-V": {"on_each_member's_sign": {"agree": 3, "disagree": 0}, "on_each_pair's_order": {"agree": 3, "disagree": 0}, "mean_difference": 2.6, "mean_absolute_difference_as_percent_of_the_mean_size": 1.1, "mean_absolute_difference_in_changes_between_members_as_percent_of_their_mean_size": 8.9}, "CCSD(T) against ωB97M-V": {"on_each_member's_sign": {"agree": 3, "disagree": 0}, "on_each_pair's_order": {"agree": 3, "disagree": 0}, "mean_difference": 9.33, "mean_absolute_difference_as_percent_of_the_mean_size": 4.0, "mean_absolute_difference_in_changes_between_members_as_percent_of_their_mean_size": 12.4}}}]}